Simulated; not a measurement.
{"material": "amorphous SiO₂/largely crystalline HfO₂ with an oxide layer of 75% V and 25% Ta", "family": "dipole layers between amorphous silica and largely crystalline hafnia", "design": {"dopant": "Ta", "codopant": "V", "share": 75}, "added_cations_1e14_per_cm2": {"Ta": 1.81, "V": 5.44}, "method": "Learned potentials made this structure. NEP89 quenched the two films, and PET-MAD relaxed them, and then, with every mass set to 25 u, melted the middle of the stack at 5000 K, held it at 3200 K for 4.5 ps, cooled it to 1400 K in 9 ps and then to 100 K, and relaxed it. r²SCAN at 500 eV (PAW, Γ point, dipole correction) then relaxed it for up to 12 steps, towards 0.12 eV/Å. Atoms tagged 0 stayed where the potentials put them, and those tagged 2 moved as one body. The undoped stacks' and crystalline oxides' values were calculated beforehand in the DFT code, with the same PAW files. A threshold shift is the vacuum step of a blank, which is the same stack with a layer of HfO₂, less this stack's.", "check_against_measurements": "This method missed its check: for six elements, differences between mean shifts were 0.32 V off, where 0.25 was allowed and predicting no change gives 0.44. That supports a large change's direction, and not its size. The other quantities are unchecked. No measured shift was compared for V.", "limits": "There is no silicon channel, gate metal or fixed charge, and the layer was put at the interface by hand. The potentials have no explicit long-range electrostatics. PET-MAD's energies favour large dipoles more than r²SCAN's do, so it probably exaggerates differences between layers. The slab's free faces can set its gap. The melt's height is fixed by an assumed volume for each oxide, which the added thickness mostly repeats.", "note": "This is one small glass. Its step scatters from glass to glass by 0.6 to 1.2 V, depending on the layer, so only the mean of many is a prediction. A state's shares are as the DFT code divides it among the atoms, and another division would give other shares.", "zero_of_the_shifts": "The blank only adds HfO₂ to HfO₂, which should shift nothing, yet its vacuum step lies 0.26 ± 0.05 V from that of the stack with no layer, for an unknown cause. So the zero of these shifts is unsure by about that much, and those from the blank were mostly more negative than the measured ones.", "threshold_shift_of_all_cells_V": {"mean": -0.383, "standard_error": 0.068, "cells": 124, "mean_from_the_stack_with_no_layer": -0.123}, "r2SCAN": {"vacuum_step_hafnia_less_silica_eV": -0.0, "slab_gap_eV": 1.109, "highest_filled_state_shares": {"Si": 0.0, "O": 0.95, "Hf": 0.05, "V": 0.0, "Ta": 0.0}, "lowest_empty_state_shares": {"Si": 0.02, "O": 0.27, "Hf": 0.0, "V": 0.7, "Ta": 0.0}, "threshold_shift_V": -2.142, "largest_force_left_eV_per_angstrom": 0.978, "dopants": {"Ta": {"effective_coordination_number": 5.15, "oxygen_bond_angstrom": 1.963, "share_of_its_oxygens_on_Si": 0.33, "share_of_its_oxygens_on_Hf": 0.5}, "V": {"effective_coordination_number": 3.88, "oxygen_bond_angstrom": 1.72, "share_of_its_oxygens_on_Si": 0.32, "share_of_its_oxygens_on_Hf": 0.52}}, "Si_O_Si_bridges": 42, "oxygens_on_one_Si": 12, "O_O_bonds": 0}, "structure_from_the_learned_potentials": {"cell_angstrom": [10.5, 10.5, 30.0], "elements": "Si Si O O O Si O Si Si O O Si O O Si O O O O O O Si O O Si Si Si Si O O O Si O O O O Si O Si O O O O O Si O O O Si O O Si O Si O O Si O O O Si O Si O O O O O Si O Si O Hf O Hf O O O O O O O O O Hf Hf Hf Hf O O O O O O O Hf Hf Hf O O O O O Hf Hf O O O O Hf O Hf O O O Hf O Hf Hf O Hf O O Hf O O O O Hf Hf Hf O Hf O O O O O Hf O Hf O O O V V O V O O O V V O O O O O O O V O O Ta O O Ta O O O O O", "tags": "1101001110111000010010110100001001100010000000110111110001011111001110111111111111212121212221121122212222212222121221221212122121211121211112221111111111111111111111111111", "positions_angstrom": [[1.071, 3.423, 13.135], [5.654, 7.489, 9.556], [6.332, 1.3, 5.269], [6.12, 3.397, 13.076], [5.314, 8.679, 8.476], [4.929, 1.329, 6.123], [6.531, 4.831, 10.903], [8.102, 4.494, 10.562], [3.352, 1.529, 13.782], [9.841, 3.925, 6.996], [6.492, 6.066, 13.177], [7.57, 0.072, 13.326], [2.264, 4.846, 9.973], [1.359, 10.039, 5.516], [8.41, 9.022, 7.463], [3.289, 8.158, 5.696], [5.456, 6.79, 6.492], [9.105, 5.77, 10.778], [3.045, 9.826, 7.709], [9.927, 9.384, 7.034], [4.382, 6.6, 10.07], [8.284, 3.799, 7.458], [2.488, 1.94, 10.441], [8.769, 9.685, 14.018], [10.483, 0.13, 6.161], [9.662, 6.948, 11.751], [7.74, 1.018, 6.043], [6.879, 6.454, 7.187], [4.402, 2.863, 6.203], [0.426, 1.409, 7.031], [0.807, 3.592, 11.562], [3.821, 6.833, 6.475], [3.861, 0.31, 5.432], [6.234, 10.204, 14.151], [10.161, 3.152, 13.799], [8.003, 7.577, 6.858], [0.567, 2.962, 7.422], [3.082, 6.84, 7.953], [1.611, 3.32, 10.207], [7.867, 2.301, 7.03], [8.279, 9.181, 9.055], [9.19, 0.723, 5.29], [6.716, 6.516, 8.806], [3.444, 5.372, 5.849], [4.472, 10.071, 8.482], [1.948, 3.514, 6.848], [8.034, 1.615, 13.568], [4.166, 10.465, 10.01], [2.856, 9.693, 6.078], [2.905, 7.525, 12.849], [8.531, 3.428, 11.708], [3.36, 5.726, 9.137], [6.417, 8.215, 10.765], [8.648, 3.055, 13.281], [8.104, 3.951, 9.05], [0.556, 2.949, 9.04], [3.469, 4.04, 6.798], [0.831, 8.867, 13.721], [7.447, 10.14, 6.825], [9.222, 6.595, 13.319], [5.82, 4.8, 12.34], [3.986, 2.895, 14.442], [1.623, 8.473, 12.395], [0.737, 7.317, 11.6], [3.98, 4.497, 8.303], [5.157, 0.792, 7.656], [2.107, 9.79, 11.516], [7.534, 10.354, 11.671], [3.111, 0.549, 11.081], [7.414, 4.981, 6.762], [7.787, 9.097, 10.648], [8.968, 8.325, 11.388], [7.551, 6.429, 20.534], [7.313, 4.766, 19.036], [7.47, 1.413, 20.556], [8.016, 7.832, 19.001], [4.836, 8.313, 15.979], [0.784, 3.602, 19.319], [2.251, 2.754, 16.95], [7.357, 6.688, 15.658], [4.062, 8.682, 19.275], [9.193, 10.165, 16.802], [2.396, 9.614, 24.722], [3.432, 0.397, 14.918], [2.394, 2.93, 23.197], [9.237, 4.051, 19.287], [5.893, 8.178, 23.202], [5.345, 6.439, 16.58], [4.144, 6.775, 22.716], [5.765, 5.566, 20.955], [9.395, 9.61, 24.727], [7.644, 9.297, 22.91], [2.393, 1.553, 24.669], [0.264, 7.836, 18.892], [1.725, 5.965, 17.429], [4.146, 0.264, 24.294], [2.052, 9.131, 19.399], [2.273, 0.782, 16.709], [2.394, 6.804, 24.672], [0.644, 9.297, 22.907], [0.647, 6.776, 22.716], [9.211, 7.951, 21.139], [0.644, 4.047, 22.904], [5.894, 2.93, 23.197], [7.645, 0.263, 24.295], [2.392, 4.362, 24.723], [7.643, 6.777, 22.716], [3.458, 5.369, 19.829], [4.143, 1.526, 22.713], [7.645, 5.513, 24.296], [0.647, 1.525, 22.711], [9.394, 2.929, 23.196], [9.171, 5.293, 20.729], [5.896, 4.358, 24.726], [6.051, 8.075, 21.014], [4.144, 5.514, 24.298], [7.646, 1.525, 22.712], [6.166, 9.029, 19.101], [0.645, 5.513, 24.294], [9.395, 6.8, 24.67], [0.803, 1.746, 20.4], [4.145, 4.048, 22.909], [4.355, 4.952, 17.531], [9.394, 8.179, 23.201], [2.508, 0.498, 19.953], [4.148, 9.3, 22.905], [9.394, 1.549, 24.665], [5.692, 6.941, 18.494], [2.396, 8.18, 23.2], [4.122, 1.582, 20.554], [0.645, 0.264, 24.293], [3.972, 0.984, 12.39], [4.186, 7.038, 20.6], [9.354, 2.414, 16.416], [5.894, 9.608, 24.731], [8.151, 2.112, 18.75], [9.395, 4.36, 24.724], [0.316, 1.285, 18.33], [5.342, 4.46, 19.347], [1.786, 9.515, 17.499], [2.51, 4.167, 18.246], [5.896, 1.548, 24.664], [7.645, 4.048, 22.907], [5.892, 6.799, 24.672], [9.379, 8.849, 19.77], [5.661, 3.13, 14.848], [2.415, 2.673, 21.15], [3.132, 5.909, 13.479], [5.88, 4.564, 15.643], [10.346, 7.689, 16.086], [5.938, 2.783, 20.921], [9.28, 1.281, 17.522], [0.233, 6.736, 17.494], [1.893, 2.075, 13.391], [0.14, 10.029, 20.192], [6.578, 9.825, 17.296], [4.225, 5.1, 12.362], [8.066, 10.098, 19.867], [4.172, 0.381, 17.265], [6.077, 1.798, 15.725], [7.854, 5.966, 14.241], [2.429, 7.955, 21.069], [5.699, 0.337, 20.122], [5.317, 10.136, 15.965], [1.753, 4.831, 13.653], [9.366, 2.465, 20.921], [10.202, 9.467, 15.222], [3.835, 6.074, 14.924], [8.108, 4.265, 14.322], [9.676, 5.477, 17.78], [0.754, 0.445, 15.377], [4.067, 2.882, 19.064]]}, "structure_after_r2SCAN": {"cell_angstrom": [10.5, 10.5, 30.0], "elements": "Si Si O O O Si O Si Si O O Si O O Si O O O O O O Si O O Si Si Si Si O O O Si O O O O Si O Si O O O O O Si O O O Si O O Si O Si O O Si O O O Si O Si O O O O O Si O Si O Hf O Hf O O O O O O O O O Hf Hf Hf Hf O O O O O O O Hf Hf Hf O O O O O Hf Hf O O O O Hf O Hf O O O Hf O Hf Hf O Hf O O Hf O O O O Hf Hf Hf O Hf O O O O O Hf O Hf O O O V V O V O O O V V O O O O O O O V O O Ta O O Ta O O O O O", "tags": "1101001110111000010010110100001001100010000000110111110001011111001110111111111111212121212221121122212222212222121221221212122121211121211112221111111111111111111111111111", "positions_angstrom": [[1.105, 3.455, 13.146], [5.67, 7.496, 9.558], [6.332, 1.3, 5.269], [6.137, 3.438, 12.965], [5.314, 8.679, 8.476], [4.929, 1.329, 6.123], [6.671, 4.967, 10.9], [8.21, 4.525, 10.544], [3.381, 1.602, 13.753], [9.841, 3.925, 6.996], [6.539, 6.085, 13.225], [7.805, 0.016, 13.33], [2.258, 4.86, 9.96], [1.359, 10.039, 5.516], [8.41, 9.022, 7.463], [3.289, 8.158, 5.696], [5.456, 6.79, 6.492], [9.306, 5.732, 10.678], [3.045, 9.826, 7.709], [9.927, 9.384, 7.034], [4.393, 6.607, 10.055], [8.284, 3.799, 7.458], [2.508, 1.969, 10.432], [9.005, 9.758, 14.124], [10.483, 0.13, 6.161], [9.776, 6.907, 11.713], [7.74, 1.018, 6.043], [6.879, 6.454, 7.187], [4.402, 2.863, 6.203], [0.426, 1.409, 7.031], [0.827, 3.61, 11.574], [3.821, 6.833, 6.475], [3.861, 0.31, 5.432], [6.418, 10.11, 14.063], [10.2, 3.192, 13.832], [8.003, 7.577, 6.858], [0.567, 2.962, 7.422], [3.082, 6.84, 7.953], [1.61, 3.333, 10.209], [7.867, 2.301, 7.03], [8.279, 9.181, 9.055], [9.19, 0.723, 5.29], [6.716, 6.516, 8.806], [3.444, 5.372, 5.849], [4.472, 10.071, 8.482], [1.948, 3.514, 6.848], [8.056, 1.622, 13.404], [4.174, 10.489, 10.0], [2.856, 9.693, 6.078], [3.034, 7.538, 12.765], [8.609, 3.459, 11.688], [3.366, 5.733, 9.137], [6.431, 8.226, 10.767], [8.709, 3.051, 13.253], [8.104, 3.951, 9.05], [0.556, 2.949, 9.04], [3.469, 4.04, 6.798], [1.086, 8.86, 13.86], [7.447, 10.14, 6.825], [9.303, 6.497, 13.246], [5.897, 4.881, 12.292], [4.017, 3.006, 14.337], [1.721, 8.511, 12.454], [0.828, 7.37, 11.643], [3.98, 4.497, 8.303], [5.157, 0.792, 7.656], [2.155, 9.834, 11.556], [7.706, 10.305, 11.675], [3.141, 0.589, 11.084], [7.414, 4.981, 6.762], [7.841, 9.058, 10.647], [9.015, 8.236, 11.32], [7.261, 6.389, 20.126], [7.012, 4.783, 18.628], [7.128, 1.336, 20.227], [7.708, 7.826, 18.557], [5.146, 8.308, 16.029], [0.515, 3.516, 19.048], [2.06, 2.645, 16.738], [7.436, 6.607, 15.665], [3.746, 8.577, 18.883], [9.267, 9.587, 17.043], [2.094, 9.527, 24.335], [3.521, 0.471, 14.889], [2.091, 2.843, 22.809], [8.912, 3.888, 18.912], [5.591, 8.092, 22.815], [5.364, 6.281, 16.504], [3.842, 6.689, 22.329], [5.531, 5.496, 20.672], [9.093, 9.523, 24.34], [7.341, 9.211, 22.522], [2.091, 1.467, 24.282], [0.041, 7.644, 18.544], [1.561, 5.796, 17.144], [3.844, 0.178, 23.907], [1.716, 8.96, 18.989], [2.336, 0.726, 16.709], [2.092, 6.718, 24.285], [0.342, 9.21, 22.519], [0.345, 6.69, 22.328], [8.913, 7.953, 20.679], [0.342, 3.961, 22.517], [5.592, 2.844, 22.81], [7.343, 0.176, 23.908], [2.089, 4.276, 24.336], [7.34, 6.691, 22.329], [3.211, 5.225, 19.576], [3.841, 1.44, 22.326], [7.342, 5.427, 23.908], [0.344, 1.439, 22.324], [9.092, 2.843, 22.809], [8.858, 5.203, 20.291], [5.593, 4.272, 24.338], [5.78, 8.064, 20.63], [3.841, 5.427, 23.91], [7.343, 1.439, 22.325], [5.817, 8.999, 18.741], [0.343, 5.426, 23.907], [9.092, 6.714, 24.282], [0.412, 1.591, 20.005], [3.842, 3.961, 22.521], [4.201, 4.874, 17.31], [9.092, 8.093, 22.813], [2.182, 0.539, 18.945], [3.845, 9.213, 22.518], [9.092, 1.463, 24.278], [5.445, 6.89, 18.41], [2.093, 8.094, 22.812], [3.778, 1.408, 20.118], [0.343, 0.178, 23.905], [4.016, 1.056, 12.37], [3.937, 6.946, 20.235], [8.503, 1.428, 16.001], [5.591, 9.521, 24.344], [7.52, 2.161, 18.466], [9.093, 4.274, 24.336], [-0.53, 1.38, 18.134], [5.122, 4.294, 19.133], [1.505, 9.259, 16.922], [2.248, 4.081, 18.06], [5.593, 1.461, 24.277], [7.343, 3.961, 22.519], [5.589, 6.712, 24.284], [9.102, 8.774, 19.243], [5.704, 3.137, 14.717], [2.112, 2.382, 20.758], [3.214, 5.933, 13.391], [5.968, 4.446, 15.676], [10.248, 7.366, 15.776], [5.571, 2.677, 20.591], [8.504, 0.765, 17.423], [0.017, 6.483, 17.173], [1.909, 2.092, 13.368], [-0.002, 9.9, 19.772], [6.779, 10.234, 17.134], [4.292, 5.146, 12.262], [7.93, 10.15, 19.441], [4.248, 0.196, 17.196], [5.978, 1.746, 15.515], [7.945, 5.952, 14.239], [2.149, 7.922, 20.655], [5.413, 0.182, 19.868], [5.454, 10.166, 15.793], [1.835, 4.863, 13.605], [9.048, 2.364, 20.557], [10.475, 9.461, 15.418], [4.003, 6.128, 14.793], [8.099, 4.232, 14.283], [9.448, 5.19, 17.356], [0.75, 0.579, 15.41], [3.827, 2.762, 18.724]]}, "run_times": ["melt and quench of 2 cells with the learned potential PET-MAD, 64 runs (172 atoms): 4,335 to 5,712 s each on 4 vCPUs (AMD EPYC).", "r²SCAN relaxation, 128 runs (172 atoms): 114 to 1,247 s each on 16 vCPUs (AMD EPYC, Intel Xeon).", "HSE06 single point, 4 runs (172 atoms): 740 to 2,369 s each on 16 vCPUs (AMD EPYC, Intel Xeon)."]}